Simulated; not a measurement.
{"formula": "VNi4Pt3", "space_group": "I4/mmm", "property": "Bader charges", "method": {"name": "r²SCAN, with Bader's analysis of the density", "program": "our DFT code", "known_error": "In our tests on over 100 crystals, our DFT code's and VASP's mean charges of an element differed by 0.01 e in the median, and by about 0.3 e at most, in perchlorates, where our DFT code's match a calculation with all the electrons."}, "notes": ["Sites are numbered by element in the order of the structure's list, and are given only where an element's atoms differ by 0.05 e or more.", "A Bader charge is not an oxidation state: in a salt it's usually smaller, and in an alloy it also counts how the atoms share the space.", "Our own script averages the atoms' charges, and gives any maximum of the density on a bond between two like atoms of a non-metal or metalloid to those atoms.", "Electrons between the atoms, as in an electride, count as an atom's unless the density has a maximum there.", "The values leave out spin–orbit coupling.", "The remaining notes are on the crystal's structure and ground state.", "r²SCAN can give a metal moments that are too large, or that the real one lacks, and can choose the wrong order."], "caution": "The crystal's structure or ground state is in some doubt; see the notes after the results.", "structure": {"cell": {"a": 3.772, "c": 14.199}, "sites": [["V", "2a", 0, 0, 0], ["Ni", "8g", 0, 0.5, 0.1208], ["Pt", "2b", 0, 0, 0.5], ["Pt", "4e", 0, 0, 0.2522]], "relaxed_in": "r²SCAN", "starting_structure": "a calculated one from the Alexandria database"}, "values": {"mean_charges_e": {"V": 1.25, "Ni": 0.13, "Pt": -0.59}, "charges_of_unlike_sites_e": {"Pt1": -0.96, "Pt2": -0.41}, "mean_basin_volumes_Å3": {"V": 9.3, "Ni": 10.5, "Pt": 16.6}}, "ground_state": {"method": "r²SCAN", "program": "our DFT code", "energy_above_hull_meV_per_atom": 72, "magnetic_order": "ferrimagnetic", "kind_of_order_is_decided_in_this_method": false}, "notes_on_the_results": {"notes": ["The remaining notes are on the crystal's structure and ground state.", "The magnetic order is undecided, since the lowest states are too close to rank with confidence."]}, "run_times": {"this_property": ["Our DFT code, r²SCAN single point with Bader charges (8 atoms, 1,600 k-points, spin-polarised): 58 s on 16 vCPUs (AMD EPYC)."]}}